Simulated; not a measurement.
{"formula": "KMo2O2Cl6", "space_group": "C2/m", "property": "magnetic ground state among collinear orders", "method": {"name": "r²SCAN+U+rVV10 (U = 2.7 eV on Mo)", "program": "dft", "known_error": "On oxides and halides with a U in our tests, it told rightly whether a magnet has a net moment or is an antiferromagnet in 158 of 184, missed measured ordered moments by 0.3 μB on average, and gave an order to 10 of 11 that really have none. Its competing phases and elements may have used any of our builds. Put on one zero, their energies agreed within 0.13 meV per atom in nine of ten, but about one magnetic run in fifty ended in another state."}, "notes": ["The moments are spins alone, and a site's is that within a sphere whose radius is about 0.4 of its atom's shortest bond. That holds only a third to three quarters of a 4d or 5d ion's spin."], "caution": "Some of these results are doubtful; see the notes after them.", "values": {"magnetic_order": "antiferromagnetic", "kind_of_order_is_decided_in_this_method": false, "net_moment_μB_per_formula_unit": 0.0, "site_moments_μB": {"Mo": [0.85, -0.85], "O": [0.2, -0.2]}, "list_of_orders": [{"order": "the ground state's order (spins opposed in none of the Mo–Mo pairs at 3.69 Å, none at 3.77 Å, none at 6.41 Å and all at 7.20 Å)", "energy_meV_per_magnetic_atom": -0.9}, {"order": "parallel spins", "energy_meV_per_magnetic_atom": 0}, {"order": "spins opposed in none of the Mo–Mo pairs at 3.69 Å, none at 3.77 Å, all at 6.41 Å and all at 7.20 Å", "energy_meV_per_magnetic_atom": 0.6}, {"order": "spins opposed in none of the Mo–Mo pairs at 3.69 Å, none at 3.77 Å, all at 6.41 Å and none at 7.20 Å", "energy_meV_per_magnetic_atom": 1.5}, {"order": "spins opposed in none of the Mo–Mo pairs at 3.69 Å, all at 3.77 Å, half at 6.41 Å and all at 7.20 Å (0.7 μB on Mo)", "energy_meV_per_magnetic_atom": 219}]}, "structure": {"cell": {"a": 12.244, "b": 3.767, "c": 10.892, "beta": 107.68}, "sites": [["K", "2a", 0, 0, 0], ["Mo", "4i", 0.4966, 0, 0.3293], ["O", "4i", 0.0037, 0, 0.6666], ["Cl", "4i", 0.357, 0, 0.4546], ["Cl", "4i", 0.3515, 0, 0.1272], ["Cl", "4i", 0.3592, 0, 0.7741]], "relaxed_in": "r²SCAN+U+rVV10 (U = 2.7 eV on Mo)", "starting_structure": "a calculated one from the Open Quantum Materials Database"}, "ground_state": {"method": "r²SCAN+U+rVV10", "program": "dft", "energy_above_hull_meV_per_atom": 23}, "notes_on_the_results": {"notes": ["By their coarse meshes of k-points, the list's energies can be several meV off.", "The magnetic order is undecided, since the lowest states are too close to rank with confidence. One of them has a net moment of 3.0 μB per formula unit, and the values are for another. Spins are parallel out to 6.47 Å, and opposed in all of the Mo–Mo pairs at 7.20 Å and in none at 7.53 Å. The spins form (001) layers 3.5 to 6.8 Å apart, two up and two down. The pairs that O bridges at over 140° are Mo–O–Mo at 3.77 Å (177°), all parallel.", "This is the lowest state found from 14 collinear starts. The list's distances and energies, per Mo, are from rougher runs with fewer k-points, on the structure relaxed from parallel spins. With the two compared states relaxed and with the full k-points, this state lies 0.9 meV per Mo below parallel spins. The list leaves out further states, from +15.9 up.", "The electrons with a U may settle in several states, and this is the lowest that a search found in this cell. A run that starts from free atoms' orbitals, with high parallel spins, ends instead in another metallic state. That lies 7 meV per atom above the lowest state that a search of the orbitals finds, with both on a starting guess that a learned potential had relaxed and DFT hadn't.", "The ground state's Fermi level lies about 0.6 eV above a gap of about 0.4 eV, with 2 electrons between them for every 22 atoms.", "A U works against bonds between atoms of Mo or W, and favours moments in their place. In our tests the U stretched the Mo–Mo pairs of four halides 0.6 to 0.7 Å beyond their measured lengths, which r²SCAN alone missed by 0.2 to 0.3. It stretched two other crystals' by 0.2, and left several as they were. In this crystal, atoms of Mo or W have moments, and their polyhedra share edges or faces. Not all such neighbours really bond. But if these do, their moments, their couplings and the gap may be false, and a form with shorter bonds may be more stable. An oxide may also seem much more stable than it is: of 36 with such moments, the U lowered the energy above the hull in 28, and by over 100 meV per atom in 11.", "The crystal comes out as a metal with its U, which suits insulators: a U favours moments, and an order of charges or orbitals that would open a gap can be missed."]}}